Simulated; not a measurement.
{"formula": "Sr2ZrWO6", "space_group": "P-1", "property": "Bader charges", "method": {"name": "r²SCAN+U (U = 3 eV on W), with Bader's analysis of the density", "program": "our DFT code", "known_error": "In our tests on over 100 crystals, our DFT code's and VASP's mean charges of an element differed by 0.01 e in the median, and by about 0.3 e at most, in perchlorates, where our DFT code's match a calculation with all the electrons."}, "notes": ["A Bader charge is not an oxidation state: in a salt it's usually smaller, and in an alloy it also counts how the atoms share the space.", "Our own script averages the atoms' charges, and gives any maximum of the density on a bond between two like atoms of a non-metal or metalloid to those atoms.", "The values leave out spin–orbit coupling.", "The remaining notes are on the crystal's structure and ground state.", "The gap in r²SCAN+U may be too narrow, but a U on Mo or W can also open a gap in a crystal that is really a metal.", "The magnetic orders were compared without spin–orbit coupling, which is strong on W, and can change which is lowest.", "r²SCAN+U can choose the wrong magnetic order, or give one to a crystal that really has none."], "caution": "The crystal's structure or ground state is in some doubt; see the notes after the results.", "values": {"mean_charges_e": {"Sr": 1.62, "Zr": 2.61, "W": 2.5, "O": -1.39}, "mean_basin_volumes_Å3": {"Sr": 16.3, "Zr": 9.8, "W": 10.8, "O": 13.5}}, "structure": {"cell": {"a": 5.68, "b": 5.681, "c": 5.748, "alpha": 119.2, "beta": 119.33, "gamma": 89.87}, "sites": [["Sr", "2i", 0.246, 0.7433, 0.4983], ["Zr", "1a", 0, 0, 0], ["W", "1e", 0.5, 0.5, 0], ["O", "2i", 0.2035, 0.304, 0.9978], ["O", "2i", 0.2258, 0.2708, 0.4983], ["O", "2i", 0.3234, 0.8132, 0.0381]], "relaxed_in": "r²SCAN+U (U = 3 eV on W)", "starting_structure": "a calculated one from the Alexandria database"}, "ground_state": {"method": "r²SCAN+U", "program": "our DFT code", "energy_above_hull_meV_per_atom": 48, "magnetic_order": "antiferromagnetic"}, "notes_on_the_results": {"notes": ["The remaining notes are on the crystal's structure and ground state.", "The lowest calculated mixture of competing phases rests on the fitted energy of W, with which that metal's compounds are usually off by 0.1 eV for each of its atoms, and seldom by over 0.3. Alloys and other metal-rich compounds of W are left out in r²SCAN+U, and one of them might lower the mixture."]}, "run_times": {"this_property": ["Our DFT code, r²SCAN+U single point with Bader charges (20 atoms, 150 k-points, spin-polarised): 60 s on 16 vCPUs (AMD EPYC)."]}}